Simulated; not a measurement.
{"formula": "Ta2Cr3Cu", "space_group": "P6_3/mmc", "property": "plasma frequency and Fermi velocity", "method": {"name": "r²SCAN", "program": "The DFT code and BoltzTraP2 26.3.1", "known_error": "In our tests on 28 metals, its plasma frequencies missed the measured ones by 13% in the median and were mostly too high, most of all in the magnets Fe and FeSn, at 1.7 and 2.6 times the measured."}, "notes": ["BoltzTraP2 interpolated the bands from 1546 irreducible k-points. The sums over the Fermi surface are at 300 K, without spin–orbit coupling, averaged over magnetic domains. The plasma frequency is Drude's, unscreened. All electrons are taken to have one mean free path λ, which isn't calculated. Correlations that make electrons heavier are left out.", "These are the figures of the magnetic order that is given, and can change much with that order.", "The remaining notes are on the crystal's structure and ground state.", "r²SCAN puts the magnetic metals Cr, Fe and Co too low in energy beside many of their compounds, so one that has been made can seem unstable, most of all where that element is among its competing phases.", "r²SCAN can give a metal moments that are too large, or that the real one lacks, and can choose the wrong order."], "caution": "The crystal's structure or ground state is in some doubt; see the notes after the results.", "values": {"plasma_frequency_eV": 3.52, "rms_fermi_velocity_1e5_m_per_s": 2.63, "resistivity_times_mean_free_path_1e-16_ohm_m2": 11.4, "lowest_plasma_frequency_eV": 3.48, "highest_plasma_frequency_eV": 3.54, "resistivity_times_mean_free_path_along_best_axis_1e-16_ohm_m2": 11.2, "resistivity_times_mean_free_path_along_worst_axis_1e-16_ohm_m2": 11.5, "spin_polarisation_of_current_percent": 3}, "structure": {"cell": {"a": 4.769, "c": 8.295}, "sites": [["Ta", "4f", "1/3", "2/3", 0.0659], ["Cr", "6h", 0.8289, 0.6578, 0.25], ["Cu", "2a", 0, 0, 0]], "relaxed_in": "r²SCAN", "starting_structure": "a calculated one from the Materials Project"}, "ground_state": {"method": "r²SCAN", "program": "dft", "energy_above_hull_meV_per_atom": 114, "magnetic_order": "ferrimagnetic", "kind_of_order_is_decided_in_this_method": false}, "notes_on_the_results": {"notes": ["The plasma frequency is 3.54 eV in the ab plane and 3.48 along c, with a root mean square of 3.52.", "The resistivity times λ is 11.5 × 10⁻¹⁶ Ω m² in the ab plane and 11.2 along c, with a harmonic mean of 11.4.", "The mean plasma frequency is 2.53 eV for the majority spin and 2.45 eV for the minority spin, which add in squares. In these sums the two spins have 0.47 and 0.46 states per eV and atom, with root-mean-square velocities of 2.66 and 2.61 × 10⁵ m/s. With one relaxation time, the current's spin polarisation is 3%, in favour of the majority spin.", "The remaining notes are on the crystal's structure and ground state.", "In its magnetic order, a distortion strains the crystal by up to 0.4%, which is averaged out in the structure that is given."]}, "run_times": {"this_property": ["r²SCAN single point with band energies, 11 runs (12 atoms, 540 k-points, spin-polarised): from 22 s (bands at 285 k-points) to 78 s (bands at 386 k-points) on 16 vCPUs, summing to 8.9 min.", "BoltzTraP2, band interpolation and Boltzmann transport, 4 runs (12 atoms, 20 bands): from 7 s (93 irreducible k-points) to 20 s (1,546 irreducible k-points) on 4 vCPUs (AMD EPYC), summing to 42 s.", "Together these used 2.4 vCPU-hours."]}}